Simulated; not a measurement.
{"formula": "C8H10K2N2Zn", "space_group": "C2/c", "property": "Seebeck coefficient against doping and temperature", "of": {"carriers": "holes"}, "method": {"name": "Boltzmann equation at a constant relaxation time, on r²SCAN's bands with spin–orbit coupling and without rVV10", "program": "The DFT code and BoltzTraP2 26.3.1", "known_error": "In our only tests with gaps over 1 eV in r²SCAN, on three oxides and TiCoSb, whose gaps reach 2.2 eV, it fell short of all 14 measured coefficients, typically by a third. Our checks add no k-points between the lines that a note describes, so a value can occasionally be off by several times what they show, above all where many bands cross near an edge, as in a supercell."}, "notes": ["Each mass is that of one parabolic band with as many holes and the same conductivity or Seebeck coefficient.", "While one sign of carrier conducts, the coefficient depends on how the relaxation time changes with energy, and not on its length. The second set of values has scattering in proportion to the density of states, which in doped crystals missed measurements by more, nearly always falling short, and sometimes had the wrong sign.", "The highest power factor is sought among the dopings of 10¹⁷ to 10²¹ per cm³ that give the coefficient the carriers' own sign, and leave the Fermi level within 0.5 eV of the gap.", "Doping only moves the Fermi level in the static crystal's bands, which is crude at 10²¹ per cm³. Phonon drag and polarons are left out, and whether the crystal can be so doped or so heated isn't calculated.", "The remaining notes are on the crystal's structure and ground state.", "The gap in r²SCAN+rVV10 is typically 20 to 30% too narrow, by our tests."], "caution": "Some of these results are doubtful; see the notes after them.", "values": {"net_doping_per_cm3": [1e+18, 1e+19, 1e+20, 1e+21], "seebeck_coefficient_microvolt_per_K": {"300 K": [674, 475, 276, 67], "600 K": [710, 512, 312, 105], "900 K": [739, 540, 341, 142]}, "seebeck_coefficient_with_scattering_by_density_of_states_microvolt_per_K": {"300 K": [700, 501, 304, 95], "600 K": [728, 530, 330, 110], "900 K": [738, 540, 340, 128]}, "seebeck_coefficient_by_axis_microvolt_per_K": {"best conducting": {"300 K": [679, 480, 280, 69], "600 K": [711, 512, 313, 102], "900 K": [734, 535, 336, 132]}, "second": {"300 K": [606, 408, 206, -14], "600 K": [709, 511, 318, 224], "900 K": [853, 655, 462, 303]}, "third": {"300 K": [601, 402, 200, -26], "600 K": [674, 476, 280, 158], "900 K": [802, 604, 411, 268]}}, "conductivity_over_relaxation_time_1e18_per_ohm_m_s": {"300 K": [0.0066, 0.065, 0.65, 5.9], "600 K": [0.0058, 0.057, 0.57, 5.0], "900 K": [0.0046, 0.046, 0.45, 3.9]}, "conductivity_over_relaxation_time_by_axis_1e18_per_ohm_m_s": {"best conducting": {"300 K": [0.018, 0.18, 1.8, 17], "600 K": [0.017, 0.17, 1.6, 15], "900 K": [0.013, 0.13, 1.3, 11]}, "second": {"300 K": [0.0007, 0.0069, 0.063, 0.21], "600 K": [0.0004, 0.004, 0.039, 0.29], "900 K": [0.00043, 0.0043, 0.043, 0.45]}, "third": {"300 K": [0.00058, 0.0058, 0.053, 0.16], "600 K": [0.0003, 0.003, 0.029, 0.17], "900 K": [0.00026, 0.0026, 0.025, 0.23]}}, "fermi_level_below_the_valence_band_top_eV": {"300 K": [-0.15, -0.09, -0.03, 0.07], "600 K": [-0.34, -0.22, -0.1, 0.06], "900 K": [-0.54, -0.36, -0.18, 0.02]}, "conductivity_mass_in_electron_masses": {"300 K": [4.3, 4.3, 4.3, 4.8], "600 K": [4.9, 4.9, 4.9, 5.6], "900 K": [6.1, 6.1, 6.2, 7.2]}, "seebeck_mass_in_electron_masses": {"300 K": [4.0, 4.0, 3.9, 2.3], "600 K": [2.7, 2.7, 2.6, 1.9], "900 K": [2.2, 2.2, 2.2, 1.9]}, "highest_power_factor_over_relaxation_time_1e10_W_per_m_K2_s": {"300 K": 6.1, "600 K": 7.9, "900 K": 8.7}, "doping_at_that_power_factor_per_cm3": {"300 K": 3e+20, "600 K": 4e+20, "900 K": 6e+20}, "seebeck_coefficient_at_that_power_factor_microvolt_per_K": {"300 K": 184, "600 K": 190, "900 K": 191}, "gap_of_these_bands_eV": 5.15}, "structure": {"cell": {"a": 14.693, "b": 12.473, "c": 7.048, "beta": 111.52}, "sites": [["K", "4c", 0.25, 0.25, 0], ["K", "4e", 0, 0.1121, 0.25], ["Zn", "4e", 0, 0.8196, 0.25], ["C", "8f", 0.0752, 0.2656, 0.6118], ["C", "8f", 0.0994, 0.0889, 0.96], ["C", "8f", 0.1259, 0.3039, 0.5241], ["C", "8f", 0.1607, 0.0329, 0.0853], ["N", "8f", 0.119, 0.4199, 0.0441], ["H", "8f", 0.059, 0.3873, 0.0616], ["H", "8f", 0.1028, 0.4174, 0.8907], ["H", "8f", 0.1189, 0.499, 0.0789], ["H", "8f", 0.1692, 0.3364, 0.4446], ["H", "8f", 0.2126, 0.0172, 0.6964]], "relaxed_in": "r²SCAN+rVV10", "starting_structure": "a measured one from the Crystallography Open Database"}, "ground_state": {"method": "r²SCAN+rVV10", "program": "dft", "energy_above_hull_meV_per_atom": 384, "magnetic_order": "none"}, "notes_on_the_results": {"notes": ["The bands have a gap of 5.15 eV, against a gap of 5.15 eV without spin–orbit coupling.", "Within 0.3 eV of their top, the valence bands have maxima at Γ (one valley), at Γ (one valley, 0.24 eV lower) and at Γ (one valley, 0.29 eV lower).", "The sums count the calculated bands' states within 1.2 eV of the band edges, with BoltzTraP2's limit on the Fermi function's argument (fd._FD_XMAX) set to 60. For the second set, our script finds the mean squared velocity at each energy in bins of 0.005 meV, on up to eight randomly shifted k-meshes.", "BoltzTraP2 interpolated the bands from 1,016 k-points that symmetry leaves distinct, and misses further points near the edges by about 1 meV. The crystal's lattice planes lie up to 9.2 Å apart, so each k-point near a band edge was put on a line of 16 across the zone, at right angles to those planes. As a check, the sums were repeated with lines of half as many, with other random shifts. That changes the given tables of Seebeck coefficients and conductivities by 1% or less, with a coefficient's size taken as at least 86 μV/K and at most 500.", "The values without an axis are for grains of all orientations side by side. In so low a symmetry the axes are the conductivity's principal ones, which are found anew at each doping and temperature. It can conduct under 5% as well along the second and along the third as it does at best, so the coefficient there is of little use.", "The remaining notes are on the crystal's structure and ground state.", "Its volume ends 7% smaller than in the measured structure from which it began."]}, "run_times": {"this_property": ["r²SCAN single point, 2 runs (46 atoms): 8 s (18 k-points) and 14 s (75 k-points) on 16 vCPUs (AMD EPYC).", "r²SCAN single point with band energies, 2 runs (46 atoms, 18 k-points): 10 s (bands at 16 k-points) and 17 s (bands at 50 k-points) on 16 vCPUs (AMD EPYC).", "r²SCAN+SOC single point with band energies, 2 runs (46 atoms, 18 k-points): 31 s (bands at 24 k-points) and 74 s (bands at 83 k-points) on 16 vCPUs (Intel Xeon).", "r²SCAN+SOC single point with band energies, 5 runs (46 atoms, 18 k-points): from 2.9 min to 14 min (both of those: bands at 188 k-points) on 16 vCPUs (Intel Xeon), summing to 40 min.", "BoltzTraP2, band interpolation and Boltzmann transport, 2 runs (46 atoms, 31 bands): 35 s (500 irreducible k-points) and 48 s (1,016 irreducible k-points) on 4 vCPUs (Intel Xeon).", "BoltzTraP2, band interpolation and search for valleys (46 atoms, 31 bands, 79 irreducible k-points): 1 s on 4 vCPUs (AMD EPYC).", "Together these used 12 vCPU-hours."]}}